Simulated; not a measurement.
{"property": "XPS core-level shifts at a defect", "host": "zinc-blende GaSb", "formula": "GaSb", "space_group": "F-43m", "defect": "Si on a site of Sb next to an interstitial H", "symbol": "Si_Sb–H_i(0)", "charge": 0, "series": ["Core-level shifts of Si in zinc-blende GaSb", "Core-level shifts of the host's atoms around a guest on a site of Sb next to an interstitial H in zinc-blende GaSb"], "method": "Every value is calculated by DFT, and not measured, in the plane-wave PAW program VASP 6.6.1. The cell has 216 sites, on a lattice from r²SCAN in our DFT code, with one mean-value k-point, a cutoff of 410 eV, a finer grid for the density than usual and the PAW files Ga_GW, H, Sb_d_GW and Si_GW. The Ga that gets a hole has Ga_d_GW instead, whose d shell is in the valence, both with the hole and without, but not in the relaxation or the table of atoms. The start is the lowest state of this charge in an earlier search of many sites, shapes and spins, in r²SCAN and HSE06. Its relaxation is in the meta-GGA r²SCAN, as a closed shell. That state's bonds, charges and core levels are used to choose at most three atoms, within 5.5 Å of the defect. On that structure, r²SCAN, the screened hybrid HSE06 and the GGA PBEsol give each one's binding energy as the difference of two total energies (ΔSCF), without and with a whole core hole. Its electron leaves the cell, the valence electrons relax, and the atoms and the other core electrons are held. The hole has no spin, and there is no spin–orbit coupling. Such an energy holds a constant of the PAW file, so only its shift is given, from a reference in the same supercell. Our own code aligns each cell with the perfect one by its far atoms' core levels, and takes out the potential of a charged defect's images, as Kumagai and Oba's point charges (Phys. Rev. B 89, 195205) in the crystal's calculated static permittivity. Bader charges are from critic2, with the smooth valence density summed in the whole density's basins, so they can differ from all-electron ones. The warm-ups start from neutral atoms' density, which in a charged cell draws a harmless warning from VASP's mixer (BRMIX).", "definitions": "A positive shift is to a higher binding energy. It's that between two peaks of one sample, with one Fermi level, in the limit of few defects. A defect that moves the Fermi level also moves all the peaks together, which isn't counted. A charged defect's own potential is counted, with no screening by free carriers or by a nearby defect of the other sign. The initial-state part is from the Kohn–Sham core level in the ground state, and the screening part is the rest, which is negative where the electrons screen the hole better than at the reference. The final state is the one that an SCF with a closed shell reached, and there are no satellites, widths or intensities. Few atoms lie beside a dilute defect, so a shift doesn't show that its peak could be seen. A small v is a vacancy.", "lab_check": "This method missed its lab check, whose mark was a mean miss of 25%. On 36 shifts of a host's atom with one or two known bonds changed, r²SCAN's mean miss was 0.63 eV, or 56% of the measured shifts' mean size (59% in HSE06 and 52% in PBEsol). Of the 34 that were measured at 0.3 eV or more, it gave 33 the right sign and 1 almost no shift, but it gave the smaller shift of Si–H in silicon the wrong sign. All are lines of O, C, Si, Ge or As, so no metal's line was checked, and none was measured at a lone defect in a bulk crystal. They are of the same bond at a surface, at an interface or in a film, where its strain, screening and charge differ. Our shift was too large in 13 of the 14 where our defect was charged (mostly O–H), and too small in 15 of the 22 where it was neutral. On 6 shifts between two forms of a guest, mostly in heavily doped or implanted samples, r²SCAN's mean miss was 2.55 eV (89%), with every sign right. Most of that miss is from two shifts in SiO₂ between forms of opposite charge, which it made about 2.5 times too large.", "known_error": "In our tests in r²SCAN, a cell about twice as large moved 35 shifts at 16 charged defects by a mean 0.02 eV (1.5% of their mean size) and at most 0.08, and 12 shifts at 6 neutral ones by a mean 0.04 eV (6%) and at most 0.15, at a deep defect in silicon. A cutoff of 600 eV with harder PAW files for the light elements moved 20 shifts by a mean 0.01 eV (0.7%). Like atoms' core levels in the perfect cells differ by up to 0.04 eV, and mostly by under 0.01, so a shift of under 0.1 eV means little. Searching 61 defects again, with three times the random moves, found a lower state at 7 of their 183 stable charges (4%).", "notes": ["H has no core level.", "With one k-point, atoms that should be alike beside a deep defect in silicon can differ in their places and shifts, and the most shifted of them is the one given. This host's narrow gap probably gives it the same error.", "In our tests on a few gas molecules, the frozen core of this PAW file for Si made Si 2p shifts about 10% larger than all-electron ΔSCF's in PySCF with bonds to F or Cl, and about 20% with bonds to O."], "lines": [{"line": "Si 2p", "atom": "Si2", "which": "the defect's own Si", "neighbours_in_r²SCAN": "1 H at 1.56 Å and 3 Ga at 2.43 Å", "against": "the line of Si_Sb(-1) in the same crystal", "shift_eV": {"r²SCAN": 0.77, "HSE06": 0.8, "PBEsol": 0.66}, "agreement_between_methods": "The three methods agree on the sign. They span 0.14 eV, or 19% of their mean size.", "parts_in_r²SCAN_eV": {"initial_state": 0.64, "screening": 0.13}, "alignment_and_images_included_in_r²SCAN_eV": 0.15, "reference_sites_in_r²SCAN": [{"neighbours": "4 Ga at 2.43 Å", "Bader_charge_e": -0.1}]}, {"line": "Ga 2p", "atom": "Ga3", "which": "the Ga whose bonds the defect changes most, or one of several such, which is on or near a site of its own, 1.8 Å from the nearest part of the defect", "neighbours_in_r²SCAN": "1 H at 1.78 Å, 3 Sb at 2.62 Å and 1 Si at 3.35 Å", "against": "the line of Ga in the perfect crystal", "shift_eV": {"r²SCAN": 0.41, "HSE06": 0.44, "PBEsol": 0.36}, "agreement_between_methods": "The three methods agree on the sign. They span 0.08 eV, or 20% of their mean size.", "parts_in_r²SCAN_eV": {"initial_state": 0.35, "screening": 0.06}, "alignment_and_images_included_in_r²SCAN_eV": -0.01, "reference_sites_in_r²SCAN": [{"neighbours": "4 Sb at 2.65 Å", "Bader_charge_e": 0.31}]}, {"line": "Sb 3d", "atom": "Sb8", "which": "of the Sb at and around the defect, the one with the largest initial-state shift, which is on or near a site of its own, 3.5 Å from the nearest part of the defect", "neighbours_in_r²SCAN": "4 Ga at 2.62 to 2.67 Å", "against": "the line of Sb in the perfect crystal", "note": "With the hole the far atoms feel only part of the charge that they do of a hole in the perfect crystal (65% in r²SCAN). So some charge may have fallen towards that hole, or another final state may lie close by, and this shift is less sure.", "shift_eV": {"r²SCAN": 0.1, "HSE06": 0.11, "PBEsol": 0.09}, "agreement_between_methods": "The three methods don't settle the sign, as at least one is within 0.1 eV of zero. They span 0.02 eV.", "parts_in_r²SCAN_eV": {"initial_state": 0.1, "screening": 0.0}, "alignment_and_images_included_in_r²SCAN_eV": -0.01, "reference_sites_in_r²SCAN": [{"neighbours": "4 Ga at 2.65 to 2.66 Å", "Bader_charge_e": -0.31}]}], "structure_in_r²SCAN": {"shape": "One H lies between the sites, with 1 Si at 1.56 Å and 1 Ga at 1.78 Å. One Si lies 0.32 Å from a 4-fold site of Sb, with 1 H at 1.56 Å and 3 Ga at 2.43 Å. Those two atoms are 1.56 Å apart.", "largest_force_eV_per_Å": 0.03, "triplet_above_the_closed_shell_at_this_structure_and_k_point_eV": 0.87, "nearest_and_most_shifted_atoms": {"columns": "atom, x, y and z (Å from the defect's middle), and initial-state shift (eV; Ga 2p, Sb 3d and Si 2p) from its own site in the perfect crystal, or for one of the defect's own atoms from its reference. The initial-state shifts of Ga are rough here, with the d shell frozen, which has moved them by up to 0.6 eV, or more than their size", "rows": ["H1 -0.450 -0.456 -0.449 –", "Si2 0.450 0.456 0.449 +0.64", "Ga3 -1.483 -1.474 -1.484 +0.34", "Ga4 1.737 1.741 -1.161 -0.25", "Ga5 -1.160 1.741 1.735 -0.25", "Ga6 1.737 -1.156 1.736 -0.25", "Sb7 -2.845 -2.838 0.296 +0.10", "Sb8 0.297 -2.838 -2.844 +0.10", "Sb9 -2.846 0.308 -2.846 +0.10", "Sb10 3.328 0.272 3.326 -0.06", "Sb11 0.264 3.336 3.326 -0.06", "Sb12 3.327 3.336 0.262 -0.06", "Sb13 0.280 -2.758 3.304 -0.02", "Sb14 3.305 -2.759 0.279 -0.02", "Sb15 -2.766 0.287 3.303 -0.02", "Sb16 3.304 0.287 -2.767 -0.02"]}, "references": {"Si_Sb(-1)": "One Si lies on a 4-fold site of Sb, with 4 Ga at 2.43 Å."}, "primitive_cell_Å": ["3.0663 -3.0663 0.0000", "-3.0662 0.0000 -3.0659", "3.0663 3.0663 0.0000"], "supercell_matrix": [[3, 6, 3], [3, 0, 3], [3, 0, -3]], "nearest_image_Å": 18.4}, "run_times": ["r²SCAN relaxation in VASP, with core levels and a triplet's single point, 2 runs (216 to 217 atoms): 6,069 to 8,369 s each on 16 vCPUs (AMD EPYC).", "r²SCAN relaxation of the perfect cell in VASP, with core levels (216 atoms): 5,455 s on 16 vCPUs (Intel Xeon).", "r²SCAN single point in VASP, and its Bader charges in critic2, 2 runs (216 atoms): 3,368 to 4,642 s each on 16 vCPUs (AMD EPYC, Intel Xeon).", "r²SCAN single point in VASP, for Bader charges, with no result as it passed its time limit: 7,204 s on 16 vCPUs (AMD EPYC).", "r²SCAN single points without a core hole and with each, in VASP, from a semilocal warm-up, 5 runs (216 to 217 atoms): 3,869 to 23,560 s each on 16 vCPUs (AMD EPYC, Intel Xeon).", "HSE06 single point without a core hole, in VASP, from a semilocal warm-up, 5 runs (216 to 217 atoms): 12,891 to 20,722 s each on 16 vCPUs (AMD EPYC, Intel Xeon).", "HSE06 single point with a core hole, in VASP, from a semilocal warm-up, 6 runs (216 to 217 atoms): 12,746 to 20,129 s each on 16 vCPUs (AMD EPYC, Intel Xeon).", "PBEsol single points without a core hole and with each, in VASP, from a semilocal warm-up, 5 runs (216 to 217 atoms): 2,411 to 6,235 s each on 16 vCPUs (AMD EPYC, Intel Xeon).", "PBEsol single point without a core hole, in VASP, from a semilocal warm-up (216 atoms): 2,911 s on 16 vCPUs (AMD EPYC)."]}